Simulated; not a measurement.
{"step": "Si–Si + HF → Si–F + H–Si", "site": "one of the stack's own Si–Si bonds", "place": "1.5 Å into the Si₀.₇₅Ge₀.₂₅ from interface 1, strained Si₀.₇₅Ge₀.₂₅(001) under SiO₂", "stack": "SiO₂ on strained Si₀.₇₅Ge₀.₂₅(001)", "series": ["the reactions of one bond (at Si90–Si98, one of the stack's own Si–Si bonds) in a stack of SiO₂ on strained Si₀.₇₅Ge₀.₂₅(001), by the reagent"], "model": "The clean cell has 208 atoms and is 10.9 × 10.9 Å in the plane. It repeats 18 Å of Si₀.₇₅Ge₀.₂₅ and 12 Å of amorphous SiO₂, with no vacuum. In the plane the Si₀.₇₅Ge₀.₂₅ has r²SCAN's lattice constant of Si (a = 5.444 Å). The alloy is ordered, but its atoms that bond to the film's anions are all Si, and so are those that bear H. Its band edges are those of a 16-atom cell of another order, which in r²SCAN lay within 0.06 eV (about 10% of the gap) of the mean of six random 64-atom ones. The film is one small, fully bonded network of about 2.2 g/cm³, which stands in for the glass. The channel's atoms with one, two and three bonds to O number 2, 5 and 2 at interface 1, and 2, 5 and 0 at interface 2. The cell has the bonds of a model of SiO₂ on Si(001). That is one of 48 networks that were annealed by switching bonds under a model of springs, with six H atoms on chosen sorts of site. The learned potential PET-MAD relaxed the lowest, and r²SCAN chose among eight for a low energy, a clean gap, a small field in the channel and a usual density. The cell was aged until 47 anneals and pushes with PET-MAD proposed nothing that r²SCAN put 0.01 eV lower. r²SCAN then relaxed its atoms and its period. A real interface has many local structures, and this is only one. The disorder of so small a cell leaves a built-in field of about 0.5 V/nm in the film, in HSE06, which shifts its levels with depth. The alloy's order has two planes of pure Si and two of half Ge in turn, which a trend with depth will follow. The three planes beside interface 2 have no Ge.", "method": "Plane-wave PAW DFT in our DFT code, with waves that fade out about a cutoff of 510 eV and end at 561, the one k-point (¼, ¼, ¼) and 0.01 eV of Gaussian smearing. A model of springs sketched routes for this step, with its possible partners and the sides from which they meet. A learned potential followed those, and proposed 2 routes. The meta-GGA r²SCAN took a single point at each one's top, and relaxed the ends of each, with all atoms free in a fixed lattice. It ran a climbing-image nudged elastic band of five inner images on 1 of them. The screened hybrid HSE06 then relaxed that route's ends and band again. The values in the double range-separated hybrid HISS are single points on HSE06's structures. The values in r²SCAN+rVV10 and the GGA RPBE are single points on r²SCAN's structures. The periodic images of each stage's fitted dipole are removed by this study's own model of layered dielectrics. Every functional's start, top and end were solved with a search for lower electronic states. This is one step at one site of one model, and another mechanism can be lower. The energies have no vibrations, tunnelling or temperature.", "known_errors": "Against 10 measured activation energies of H₂'s reaction with dangling bonds and of the H's loss, with zero-point terms, HSE06 was 0.35 eV off on average (16% of their size). That missed our marks, but beat predicting no change between like cases. The others' mean misses were: HISS 0.36 eV (17%), r²SCAN 0.39 eV (18%). At the Si and Ge of a channel, its barriers counted from H₂ in the gas were on average 0.33 eV too low (21%), and its energies to free an H atom 0.48 eV too high (18%). Some of the measured barriers count from H₂ dissolved in the oxide, which could move that first error by 0.1 eV (6%) either way. Those are all in Si, SiGe, SiC or SiO₂, and no other material's, passivant's or step's energy was checked. In 162 cases drawn at random, a wider search from another seed found a top over 0.1 eV lower in r²SCAN for 11, by up to 1.05 eV (65% of its barrier). In 124 cases, VASP's r²SCAN barrier on the same structures differed by 0.01 eV on average (0.9%).", "notes": ["In HSE06 the path passes a well of at least 0.26 eV, so it is more than one step, and only one of its tops was climbed."], "conventions": "The reaction energy is the end's less the start's. Each is this route's own local minimum, with the reactants or the products side by side, and their lowest form can lie well under it. Atoms keep their numbers in the clean stack, but for added ones and the site's own H, which follow those, and z runs across the layers. Each near atom is given in one periodic image, so a bond may cross the cell's edge. An IAO charge is an atom's charge in our DFT code's intrinsic atomic orbitals.", "bonds_in_HSE06": {"broken": ["Si90–Si98", "F209–H210"], "formed": ["Si90–H210", "Si98–F209"]}, "barrier_eV": {"HSE06": 0.19, "HISS": 0.21, "r²SCAN": 0.11, "r²SCAN+rVV10": 0.11, "RPBE": 0.07}, "reverse_barrier_eV": {"HSE06": 1.83, "HISS": 2.0, "r²SCAN": 1.81, "r²SCAN+rVV10": 1.8, "RPBE": 1.64}, "reaction_energy_eV": {"HSE06": -1.64, "HISS": -1.79, "r²SCAN": -1.7, "r²SCAN+rVV10": -1.69, "RPBE": -1.57}, "eV over the neutral site alone and HF in the gas": {"start": {"HSE06": 1.57, "HISS": 1.63, "r²SCAN": 1.35, "r²SCAN+rVV10": 1.18, "RPBE": 1.91}, "top": {"HSE06": 1.76, "HISS": 1.84, "r²SCAN": 1.46, "r²SCAN+rVV10": 1.29, "RPBE": 1.98}, "end": {"HSE06": -0.07, "HISS": -0.16, "r²SCAN": -0.35, "r²SCAN+rVV10": -0.51, "RPBE": 0.34}}, "agreement_of_the_functionals": {"spread_of_the_barrier": "0.14 eV, or 74% of HSE06's barrier", "all_give_the_reaction_energy_one_sign": true}, "paths": {"HSE06": {"distance_along_it_angstrom": [0.0, 0.59, 1.74, 2.5, 2.83, 3.9, 5.2], "uncorrected_energy_eV": [0.0, 0.19, -0.43, -0.68, -0.42, -1.34, -1.64], "lengths_angstrom": {"Si90–Si98": [2.41, 2.6, 2.96, 2.84, 2.89, 2.83, 3.08], "Si90–H210": [1.95, 1.7, 1.58, 1.55, 1.56, 1.53, 1.5], "Si98–F209": [2.58, 2.54, 2.7, 1.96, 2.32, 1.68, 1.62], "F209–H210": [0.97, 1.25, 2.29, 2.08, 2.18, 2.13, 2.29]}}, "r²SCAN": {"distance_along_it_angstrom": [0.0, 0.49, 1.38, 1.97, 2.79, 3.7, 4.48], "uncorrected_energy_eV": [0.0, 0.11, -0.5, -0.54, -1.25, -1.62, -1.7], "lengths_angstrom": {"Si90–Si98": [2.42, 2.58, 2.93, 2.9, 2.81, 2.94, 3.08], "Si90–H210": [1.91, 1.7, 1.57, 1.56, 1.53, 1.51, 1.5], "Si98–F209": [2.58, 2.54, 2.68, 2.37, 1.72, 1.65, 1.62], "F209–H210": [1.0, 1.24, 2.13, 2.17, 2.1, 2.2, 2.29]}}}, "hydrogen's_vibrations_in_r²SCAN": {"moving_atoms_with_all_others_held": ["H210"], "harmonic_modes_per_cm": {"start": [609, 640, 2428], "top": ["682i", 903, 1356], "end": [734, 980, 2073]}, "zero_point_energy_to_add_eV": {"barrier": {"H": -0.088, "D": -0.062}, "reverse_barrier": {"H": -0.095, "D": -0.067}, "reaction_energy": {"H": 0.007, "D": 0.005}}}, "rates": {"about": "Estimates as (kT/h) exp(−barrier/kT), with any zero-point term above, and with no entropy or tunnelling. They are for atoms that already lie as at that end, so the supply of a reactant isn't in them. A barrier under 0.15 eV has none, nor has a path with no top between its ends, or an end that is held or that lies over a dip. The isotope ratio is from the harmonic partition functions of the modes above. An error of 0.1 eV is a factor of 18 at 125 °C, and of 6 at 400 °C.", "reverse at 125 °C": {"log10_per_second": {"HSE06": -9.0, "HISS": -11.2, "r²SCAN": -8.8, "r²SCAN+rVV10": -8.7, "RPBE": -6.6}, "spread_in_decades": 4.6, "rate_over_that_with_D_for_every_moving_H": 2.4}, "reverse at 400 °C": {"log10_per_second": {"HSE06": 0.2, "HISS": -1.1, "r²SCAN": 0.3, "r²SCAN+rVV10": 0.4, "RPBE": 1.6}, "spread_in_decades": 2.7, "rate_over_that_with_D_for_every_moving_H": 1.8}}, "electrons_in_HSE06": {"gap of Si₀.₇₅Ge₀.₂₅, eV": 0.91, "start": {"iao_charges": {"F209": -0.45, "H210": 0.38, "Si90": 0.43, "Si98": 1.11}}, "top": {"iao_charges": {"F209": -0.59, "H210": 0.16, "Si90": 0.58, "Si98": 1.21}}, "end": {"iao_charges": {"F209": -0.54, "H210": -0.16, "Si90": 0.7, "Si98": 1.5}}}, "ends_in_HSE06": {"start": [{"atom": "F209", "bonds_angstrom": {"H210": 0.973}}, {"atom": "H210", "bonds_angstrom": {"F209": 0.973}}, {"atom": "Si90", "bonds_angstrom": {"O108": 1.681, "Si81": 2.367, "Si98": 2.41, "Si82": 2.466}, "bond_angles_degrees": [83.7, 102.3, 108.7, 116.7, 118.7, 125.9]}, {"atom": "Si98", "bonds_angstrom": {"O203": 1.632, "O208": 1.632, "Ge95": 2.325, "Si90": 2.41}, "bond_angles_degrees": [100.6, 107.4, 109.2, 112.7, 113.2, 113.7]}], "end": [{"atom": "F209", "bonds_angstrom": {"Si98": 1.62}}, {"atom": "H210", "bonds_angstrom": {"Si90": 1.498}}, {"atom": "Si90", "bonds_angstrom": {"H210": 1.498, "O108": 1.666, "Si81": 2.301, "Si82": 2.355}, "bond_angles_degrees": [90.2, 101.0, 105.3, 109.9, 113.4, 128.6]}, {"atom": "Si98", "bonds_angstrom": {"F209": 1.62, "O203": 1.631, "O208": 1.638, "Ge95": 2.317}, "bond_angles_degrees": [93.7, 103.6, 110.2, 112.8, 113.8, 120.4]}]}, "near_atoms_in_HSE06_angstrom": {"start": {"H210": [0.32, -0.38, -0.03], "F209": [1.29, -0.36, 0.08], "Si90": [-1.61, -0.21, -0.33], "Si98": [-0.35, 1.46, 0.88], "O203": [0.43, 0.84, 2.17], "O108": [-2.28, -0.53, 1.18], "Si82": [-0.38, -1.81, -1.74], "Ge95": [1.22, 2.55, -0.43], "Si85": [2.47, 0.95, -1.79], "O208": [-1.56, 2.43, 1.4], "Si77": [1.0, -0.41, -3.11], "Si123": [1.76, 0.21, 2.86], "Ge93": [1.05, -3.21, -0.38], "O171": [2.3, -1.19, 2.22], "Si101": [2.77, -2.03, 0.89], "Si81": [-3.0, 0.88, -1.89], "Si94": [3.87, -0.57, -0.61], "Si97": [-3.77, -1.17, 1.2], "O107": [-3.49, -2.29, 0.06], "Si84": [-0.27, 3.7, -1.9], "Si76": [-1.61, 2.24, -3.21], "O152": [2.98, 1.29, 2.9], "Si99": [-2.76, 3.4, 0.84], "Ge103": [2.39, 3.99, 1.24], "Ge91": [-4.35, 2.22, -0.48]}, "top, those over 0.1 Å from the start": {"H210": [0.0, 0.0, 0.0], "Si90": [-1.62, -0.32, -0.4], "O208": [-1.61, 2.33, 1.35]}, "end, those over 0.1 Å from the start": {"H210": [-0.86, 0.93, -0.66], "F209": [-0.09, -0.22, 1.17], "Si90": [-1.77, -0.26, -0.68], "Si98": [-0.08, 1.4, 1.28], "O203": [0.89, 1.41, 2.59], "O108": [-2.43, -0.33, 0.85], "Ge95": [1.21, 2.44, -0.35], "Si85": [2.36, 0.89, -1.8], "O208": [-1.47, 2.23, 1.51], "Si123": [2.03, 0.34, 3.05], "Ge93": [0.99, -3.14, -0.32], "O171": [2.36, -0.95, 2.11], "Si81": [-3.2, 0.85, -2.1], "Si94": [3.78, -0.6, -0.69], "Si97": [-3.82, -1.13, 1.08], "Si84": [-0.3, 3.57, -1.87], "O152": [3.36, 1.25, 3.24], "Si99": [-2.64, 3.23, 0.89], "Ge103": [2.44, 3.9, 1.31]}}, "run_times": ["r²SCAN relaxation in our DFT code (208 atoms): 37 s on 16 vCPUs (AMD EPYC).", "r²SCAN single point with a search for lower states in our DFT code, 4 runs (208 to 210 atoms): 97 to 132 s each on 16 vCPUs (AMD EPYC).", "sketches of the reaction's routes from a model of springs: 4 s on 2 vCPUs (AMD EPYC).", "searches for saddles and their ends with a learned potential, and not DFT (210 atoms): 25 s on one shared H100.", "r²SCAN single point in our DFT code, 2 runs (210 atoms): 40 to 48 s each on 16 vCPUs (AMD EPYC).", "r²SCAN relaxation of a reaction's end in our DFT code, 4 runs (210 atoms): 61 to 134 s each on 16 vCPUs (AMD EPYC, AMD EPYC 9755).", "r²SCAN elastic band in our DFT code (210 atoms): 878 s on 16 vCPUs (Intel Xeon).", "HSE06 relaxation in our DFT code (208 atoms): 221 s on 16 vCPUs (AMD EPYC).", "HSE06 single point with a search for lower states in our DFT code (208 atoms): 34 s on one H100.", "HSE06 relaxation of a reaction's end in our DFT code, 2 runs (210 atoms): 322 to 625 s each on 16 vCPUs (Intel Xeon).", "HSE06 elastic band in our DFT code (210 atoms): 1,842 s on 32 vCPUs (AMD EPYC).", "HSE06 single point with a search for lower states in our DFT code, 3 runs (210 atoms): 455 to 1,231 s each on 32 vCPUs (AMD EPYC, Intel Xeon).", "HISS single point with a search for lower states in our DFT code, 3 runs (210 atoms): 425 to 747 s each on 32 vCPUs (AMD EPYC, Intel Xeon).", "HISS single point with a search for lower states in our DFT code (208 atoms): 58 s on one H200.", "RPBE single point with a search for lower states in our DFT code, 4 runs (208 to 210 atoms): 51 to 155 s each on 16 vCPUs (AMD EPYC, Intel Xeon, Intel Xeon 6975P-C).", "r²SCAN+rVV10 single point with a search for lower states in our DFT code, 4 runs (208 to 210 atoms): 75 to 230 s each on 16 vCPUs (AMD EPYC, Intel Xeon).", "r²SCAN displacements of hydrogen in our DFT code, 3 runs (210 atoms): 132 to 320 s each on 16 vCPUs (AMD EPYC, Intel Xeon)."]}